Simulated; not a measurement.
{"material": "amorphous Ge₉Se₉₁", "nominal_atomic_percent": {"Ge": 9.0, "Se": 91.0}, "how_its_cells_were_made": "A learned potential (a NEP) cooled 6 melts of about 100 atoms (starting temperature 1200 K) at 0.7 K/ps, under 0.3 GPa, and another, PET-MAD, annealed them. VASP, in r²SCAN+rVV10 without spin, then relaxed each glass's atoms and volume at 0 K. The melts were cooled under a load, which was chosen to bring six trial glasses near their measured densities. So fast a quench leaves more disorder than a real glass has, and the composition may really crystallise or unmix.", "cells": 6, "density": {"method": "The volume that VASP's r²SCAN+rVV10 gave after the learned potential's quench.", "known_error": "It was about 4% under the measured density in 32 chalcogenide glasses and films.", "g_per_cm3": 4.17}, "thermal_conductivity": {"method": "Calculated by the harmonic theory of Allen and Feldman, in r²SCAN+rVV10 without spin, by our plane-wave PAW DFT code. That relaxed each cell's atoms again at its volume, to 0.003 eV/Å, and found its force constants by perturbation theory, at 300 eV and Γ. They were interpolated to 4×4×4 wavevectors, with the long-ranged forces of the Born charges. Those forces are left out in cell 1, where the filled and empty levels at that k-point, which may be a defect's, lie within 0.5 eV, and the levels there are smeared by 0.05 eV. A mode's diffusivity sums its couplings to the others by the heat flux, and we gave that sum's delta function a Gaussian's standard deviation of 0.34 to 0.36 meV, which is four spacings of the lower half of the modes. The modes have Bose–Einstein statistics, and the structure is frozen at every temperature. Anharmonicity, the long free paths of sound waves, any electrons' heat and a film's interfaces are left out.", "known_error": "It usually reads low, and it failed its check on changes. For about 35 chalcogenide glasses and films at room temperature, it gave a median of about 0.75 of the measured value, and 0.6 to 1.15 for eight in ten. Most bulk selenides read about 0.7, as did Ge₂Sb₂Te₅, the best-measured film, while one laboratory's films and two Te-rich glasses mostly read high. It followed the changes among bulk Ge–Ga–Se glasses, but among like tellurides it did worse than assuming none. Other temperatures are unchecked, and many such glasses soften or crystallise below 600 K.", "numerical_tests": "In tests on about ten chalcogenide cells, another k-point moved the value at 300 K by up to 4%, and the recommended 500 eV by about 1% at most. Leaving out the Born charges' forces lowered it by 2 to 6%. VASP's force constants, with our own sum, gave 7% more in one cell. Twice the atoms moved GeSe₂'s by −1 ± 3%.", "cautions": ["Some of these results are doubtful; see the notes after them."], "at_300_k_w_per_m_k": 0.128, "its_standard_error_over_the_cells": 0.004, "by_cell_at_300_k_w_per_m_k": {"1": 0.136, "2": 0.116, "3": 0.126, "4": 0.133, "5": 0.119, "6": 0.137}, "thermal_diffusivity_at_300_k_mm2_per_s": 0.101, "by_temperature_w_per_m_k": {"100 K": 0.118, "150 K": 0.124, "200 K": 0.126, "250 K": 0.127, "300 K": 0.128, "400 K": 0.128, "500 K": 0.129, "600 K": 0.129}, "notes_on_the_results": {"cautions": ["In cell 1, some interpolated modes away from Γ are imaginary, and are left out."]}}, "minimum_thermal_conductivity": {"method": "Cahill and Pohl's formula, for comparison, with the speeds of sound from Voigt's averages of VASP's r²SCAN+rVV10 elastic constants. For those a learned potential proposed how the ions follow a strain.", "known_error": "It reads high. For about 35 chalcogenides, the value at 300 K was a median 1.3 times the measured one, and 1.1 to 2.1 for eight in ten. Such cells' Young's moduli average about 14% under the measured ones, so the speeds are probably a little low.", "longitudinal_and_transverse_speeds_km_per_s": [1.96, 1.03], "at_300_k_w_per_m_k": 0.22, "at_high_temperature_w_per_m_k": 0.23}, "thermodynamics": {"method": "Our harmonic sums over the same r²SCAN+rVV10 modes of our DFT code, at constant volume.", "known_error": "They weren't checked against measurements. They leave out anharmonicity, expansion, the glass transition and the configurational entropy.", "heat_capacity_j_per_g_k": {"100 K": 0.226, "150 K": 0.266, "200 K": 0.286, "250 K": 0.296, "300 K": 0.303, "400 K": 0.309, "500 K": 0.312, "600 K": 0.314}, "vibrational_entropy_at_300_k_j_per_k_and_mole_of_atoms": 43.7, "zero_point_energy_mev_per_atom": 25.3}, "vibrations": {"method": "Our sums over the same harmonic r²SCAN+rVV10 modes and Allen–Feldman diffusivities of our DFT code, with the cells pooled. A participation ratio is 1 where all atoms share a mode's energy equally.", "known_error": "They weren't checked against measurements. In four cells of various glasses, VASP's wavenumbers agreed within about 5 cm⁻¹ (root mean square). So small a cell describes the lowest band poorly, and overstates a localised mode's participation ratio.", "columns": ["per cent of the modes", "their mean diffusivity in mm²/s", "per cent of the conductivity at 300 K", "their mean participation ratio at Γ", "per cent of the infrared intensity at Γ, by the Born charges of cells 2, 3, 4, 5 and 6"], "by_wavenumber_per_cm": {"0 to 20": [4.2, 0.36, 15.6, 0.43, 0.2], "20 to 40": [11.6, 0.229, 27.5, 0.48, 1.0], "40 to 60": [11.8, 0.168, 20.5, 0.46, 1.8], "60 to 80": [10.1, 0.13, 13.6, 0.43, 2.9], "80 to 100": [9.3, 0.092, 8.8, 0.38, 3.5], "100 to 120": [8.8, 0.07, 6.2, 0.33, 3.8], "120 to 140": [7.0, 0.04, 2.8, 0.23, 3.3], "140 to 160": [0.9, 0.005, 0.0, 0.08, 0.2], "160 to 180": [0.1, 0.005, 0.0, 0.04, 0.7], "180 to 200": [2.8, 0.005, 0.1, 0.07, 3.2], "200 to 220": [3.3, 0.014, 0.4, 0.08, 6.1], "220 to 240": [5.9, 0.015, 0.8, 0.11, 9.7], "240 to 260": [9.0, 0.02, 1.7, 0.15, 23.3], "260 to 280": [10.1, 0.016, 1.5, 0.14, 23.2], "280 to 300": [4.0, 0.009, 0.3, 0.08, 13.0], "300 to 320": [1.1, 0.003, 0.0, 0.05, 3.8], "320 to 340": [0.1, 0.0, 0.0, 0.04, 0.0]}}, "dielectric_response": {"method": "Perturbation theory in r²SCAN+rVV10 by our DFT code, on one shifted k-point, with the ions' part from the harmonic modes at Γ. One soft mode can dominate that part in a cell, so these are medians over cells 2, 3, 4, 5 and 6.", "known_error": "These weren't checked against measurements, and defect levels in a quenched cell's gap can inflate them. In 99 chalcogenide cells the electronic constant was a median 6% above that of a method in VASP, and the static one 9%. In cells 4 and 6, the program warned that the k-points may be too few for this response.", "electronic_dielectric_constant": 6.89, "static_dielectric_constant": 9.29, "mean_born_charges_e": {"Ge": 2.38, "Se": -0.24}}, "run_times": ["r²SCAN+rVV10 relaxation, perturbation theory and Allen–Feldman sums in our DFT code (100 atoms): 1,275 s on 16 vCPUs (AMD EPYC).", "r²SCAN+rVV10 relaxation, perturbation theory with a field and Allen–Feldman sums in our DFT code, 5 runs (100 atoms): 1,102 to 1,438 s each on 16 vCPUs (AMD EPYC)."]}